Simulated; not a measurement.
{"material": "amorphous Co₆₆Fe₂₀B₁₄", "nominal_atomic_percent": {"B": 14.0, "Co": 66.0, "Fe": 20.0}, "how_its_cells_were_made": "The learned potential PET-OMat-S 1.0 cooled 4 melts of about 100 atoms (starting temperature 2600 to 2700 K) at 72 to 75 K/ps, with its pressure corrected to DFT's, to 45% of their starting temperature, and then to 300 K in a few ps. VASP, in r²SCAN at one k-point, with collinear spin from a ferromagnetic start, then relaxed each glass's atoms and volume at 0 K. So fast a quench leaves more disorder than a real glass has, and the composition may really crystallise or unmix.", "cell": "Number 4 of 4. One cell's values scatter about the glass's.", "atoms_in_the_cell": {"B": 14, "Co": 66, "Fe": 20}, "structure": {"method": "A learned potential's quench, relaxed in r²SCAN by VASP.", "cubic_cell_side_angstrom": 10.146, "positions_angstrom": {"B": [[6.19, 2.93, 6.82], [6.95, 5.83, 2.25], [4.19, 0.04, 5.58], [6.94, 0.78, 1.44], [1.87, 4.86, 9.79], [5.06, 7.81, 7.35], [3.21, 1.21, 8.07], [9.8, 4.79, 3.03], [9.22, 3.61, 6.85], [0.1, 5.6, 4.61], [3.72, 4.71, 2.31], [5.18, 5.05, 4.8], [3.61, 1.88, 5.02], [7.16, 1.52, 4.51]], "Co": [[8.79, 1.88, 1.2], [0.58, 4.06, 8.34], [0.38, 4.89, 1.16], [8.75, 4.26, 9.93], [2.54, 7.05, 9.56], [7.37, 4.14, 7.89], [8.88, 0.12, 7.71], [7.75, 8.0, 5.18], [6.67, 6.56, 6.74], [1.96, 8.3, 3.07], [8.9, 7.83, 7.38], [6.11, 9.09, 0.81], [2.36, 3.62, 1.35], [3.74, 2.7, 3.16], [9.37, 8.59, 3.35], [4.49, 9.78, 7.55], [4.92, 0.73, 1.88], [6.6, 1.44, 8.1], [1.1, 1.31, 8.23], [8.93, 2.3, 8.59], [7.91, 2.25, 6.15], [9.35, 3.69, 4.64], [3.76, 6.34, 3.6], [4.57, 1.84, 6.74], [7.16, 4.65, 5.35], [0.74, 9.28, 6.74], [2.87, 2.86, 9.26], [5.6, 4.55, 2.88], [4.62, 8.3, 9.42], [5.39, 8.53, 5.46], [0.44, 6.64, 2.88], [5.12, 3.41, 8.79], [2.87, 5.17, 7.82], [6.41, 4.97, 0.39], [4.71, 3.02, 1.02], [0.78, 0.37, 2.15], [2.01, 6.31, 5.21], [4.75, 8.65, 3.11], [0.68, 8.48, 8.84], [0.1, 7.62, 5.25], [4.22, 6.51, 6.02], [8.69, 6.5, 1.25], [0.58, 8.21, 1.06], [2.44, 0.59, 6.25], [2.68, 1.26, 1.1], [0.05, 6.25, 9.41], [7.65, 0.36, 9.75], [10.12, 0.26, 9.95], [1.73, 4.62, 3.47], [0.11, 1.77, 6.2], [5.62, 3.01, 4.85], [7.05, 9.93, 3.35], [7.19, 7.83, 2.44], [2.43, 2.87, 6.91], [5.05, 4.5, 6.76], [2.95, 8.55, 5.1], [8.99, 5.65, 6.44], [0.95, 6.57, 7.32], [2.56, 9.83, 9.28], [3.88, 4.99, 0.07], [8.83, 10.02, 5.4], [0.28, 2.9, 2.48], [8.4, 6.06, 3.85], [5.25, 0.84, 4.22], [8.12, 4.11, 2.12], [8.64, 8.32, 9.77]], "Fe": [[7.74, 6.29, 8.96], [2.37, 6.24, 1.55], [0.64, 2.58, 0.09], [3.04, 0.36, 3.44], [9.08, 1.37, 3.61], [8.66, 9.67, 1.55], [0.85, 9.99, 4.49], [4.79, 0.88, 9.62], [5.0, 6.77, 1.38], [2.89, 7.95, 7.39], [6.07, 6.69, 4.07], [6.89, 2.65, 0.07], [3.31, 8.91, 1.21], [3.36, 4.13, 5.14], [6.6, 0.2, 6.13], [1.57, 2.28, 4.37], [6.76, 8.79, 8.23], [6.59, 2.37, 2.69], [0.98, 4.37, 6.05], [5.13, 6.09, 8.61]]}}, "density": {"method": "The volume that VASP's r²SCAN gave after the learned potential's quench.", "known_error": "Against 31 measured amorphous metals it was 3% high on average, and its root-mean-square error in a change was 9%.", "g_per_cm3": 8.2}}